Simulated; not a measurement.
{"formula": "Cu2PdAlSe4", "space_group": "I-42m", "property": "relaxed structure and formation energy", "method": {"name": "r²SCAN", "program": "dft", "known_error": "On compounds other than oxides and halides in our tests, it missed measured formation enthalpies by 0.06 eV per atom and volumes by 1.6% on average. Its competing phases and elements may have used any of our builds. Put on one zero, their energies agreed within 0.13 meV per atom in nine of ten, but about one magnetic run in fifty ended in another state."}, "notes": ["A learned potential took the relaxation's first steps, and DFT finished it. No distortion of lower symmetry was looked for, except any that an order of spins or orbitals brings, so the crystal may be unstable against one.", "The hull is built from a list of measured and predicted phases of these elements, in the same method. Most of those were relaxed by a learned potential and then loosely by DFT, which in a few left the potential's cell as it was.", "In our tests the cohesive energies of 22 transition metals missed by 0.4 eV per atom on average, and a compound carries its elements' errors in proportion.", "The states at the Fermi level are averaged over about 0.1 eV.", "Our list of phases has no other structure of this formula, so none was compared."], "structure": {"cell": {"a": 5.605, "c": 10.981}, "sites": [["Cu", "4d", 0, 0.5, 0.25], ["Pd", "2a", 0, 0, 0], ["Al", "2b", 0, 0, 0.5], ["Se", "8i", 0.2437, 0.2437, 0.3703]], "relaxed_in": "r²SCAN", "before_relaxation": {"source": "a calculated one from the Alexandria database", "space_group": "I-42m", "cell": {"a": 5.669, "c": 11.069}, "sites": [["Cu", "4d", 0, 0.5, 0.25], ["Pd", "2a", 0, 0, 0], ["Al", "2b", 0, 0, 0.5], ["Se", "8i", 0.2443, 0.2443, 0.3706]]}}, "values": {"formation_energy_eV_per_atom": -0.418, "energy_above_hull_meV_per_atom": 109, "cohesive_energy_eV_per_atom": 3.62, "band_gap_eV": 0.0, "states_at_fermi_level_per_eV_per_atom": 0.57, "unenhanced_sommerfeld_coefficient_mJ_per_K2_per_mol_of_atoms": 1.34, "density_g_per_cm3": 5.55, "volume_Å3_per_atom": 21.56, "magnetic_order": "none", "dimensions_of_bonding": 3, "is_polar": false, "nearest_neighbours_Å": {"Cu–Se": 2.38, "Al–Se": 2.4, "Pd–Se": 2.48}, "neighbours": {"Cu": "4 Se at 2.38 Å [CuSe₄ tetrahedron]", "Pd": "4 Se at 2.48 Å [PdSe₄ tetrahedron]", "Al": "4 Se at 2.40 Å [AlSe₄ tetrahedron]", "Se": "2 Cu at 2.38 Å, 1 Al at 2.40 Å and 1 Pd at 2.48 Å"}, "shortest_distances_of_other_pairs_Å": {"Cu–Pd": 3.92, "Cu–Al": 3.92, "Cu–Cu": 3.96, "Pd–Al": 3.96}, "lowest_mixture_of_other_formulas": [{"formula": "Cu2AlSe3", "space_group": "Cc", "share_of_atoms": 0.75, "formation_energy_eV_per_atom": -0.573, "structure_is_from": "OQMD"}, {"formula": "PdSe", "space_group": "P4_2/m", "share_of_atoms": 0.25, "formation_energy_eV_per_atom": -0.389, "structure_is_from": "the Materials Project"}], "energy_above_that_mixture_meV_per_atom": 109}, "notes_on_the_results": {"notes": ["Through its 4 Se, Cu shares corners with 4 Cu (Cu–Se–Cu 113°), 4 Pd and 4 Al. Through its 4 Se, Pd shares corners with 8 Cu and 4 Al. Through its 4 Se, Al shares corners with 8 Cu and 4 Pd.", "The formation energy is relative to fcc Cu, fcc Pd (ferromagnetic in r²SCAN, unlike the real metal; the moments lower that metal by about 10 meV per Pd atom), fcc Al and trigonal Se.", "No lower state came from starting with parallel or opposed spins."]}, "run_times": {"relaxation_and_ground_state": ["The learned potential PET-MAD, first guess at the structure, which DFT may not use (8 atoms): 11 s on 4 vCPUs (Intel Xeon).", "r²SCAN single point, 8 runs: from 16 s (8 atoms, 200 k-points, light settings) to 68 s (16 atoms, 100 k-points, spin-polarised, light settings) on 4 vCPUs (Intel Xeon), summing to 4.3 min.", "r²SCAN single point (16 atoms, 128 k-points, spin-polarised, light settings): 29 s on 16 vCPUs (Intel Xeon).", "r²SCAN relaxation (8 atoms, 245 k-points, 5 steps): 38 s on 4 vCPUs (Intel Xeon).", "r²SCAN single point with band energies (8 atoms, 245 k-points, bands at 114 k-points): 47 s on 4 vCPUs (Intel Xeon).", "Together these used 31 vCPU-minutes."]}}